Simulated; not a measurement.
{"formula": "Cd2TeSe", "space_group": "P3m1", "property": "Seebeck coefficient against doping and temperature", "of": {"carriers": "holes"}, "method": {"name": "Boltzmann equation at a constant relaxation time, on r²SCAN's bands with spin–orbit coupling and without rVV10", "program": "The DFT code and BoltzTraP2 26.3.1", "known_error": "In our tests on 18 doped crystals with gaps under 1 eV in r²SCAN, it missed 76 measured coefficients by 24 μV/K in the median, and nine in ten by under 100."}, "notes": ["BoltzTraP2 interpolated the bands from 93 k-points that symmetry leaves distinct, and misses further points near the edges by about 1 meV.", "The undoped values hang on the gap, and the coefficient above all on the assumption that electrons and holes have the same relaxation time. At 300 K they hold only for a perfect crystal, since a real one's defects can outnumber so few carriers.", "Each mass is that of one parabolic band with as many holes and the same conductivity or Seebeck coefficient. Those are of the holes alone, and count the undoped crystal's own among them.", "The values without an axis are for grains of all orientations side by side.", "While one sign of carrier conducts, the coefficient depends on how the relaxation time changes with energy, and not on its length. The second set of values has scattering in proportion to the density of states, which in doped crystals missed measurements by more, nearly always falling short, and sometimes had the wrong sign.", "The highest power factor is sought among the dopings of 10¹⁷ to 10²¹ per cm³ that give the coefficient the carriers' own sign, and leave the Fermi level within 0.5 eV of the gap.", "Doping only moves the Fermi level in the static crystal's bands, which is crude at 10²¹ per cm³. Phonon drag and polarons are left out, and whether the crystal can be so doped or so heated isn't calculated.", "The remaining notes are on the crystal's structure and ground state.", "Without spin–orbit coupling, a narrow gap in r²SCAN+rVV10 of a compound of Sb, Te, Hg or Tl can be too wide as well as too narrow.", "With spin–orbit coupling a gap in r²SCAN+rVV10 is usually too narrow, so it needn't be nearer the real one than the gap without."], "caution": "Some of these results are doubtful; see the notes after them.", "structure": {"cell": {"a": 4.459, "c": 7.303}, "sites": [["Cd", "1a", 0, 0, 0], ["Cd", "1b", "1/3", "2/3", 0.4678], ["Te", "1a", 0, 0, 0.613], ["Se", "1b", "1/3", "2/3", 0.1059]], "relaxed_in": "r²SCAN+rVV10", "starting_structure": "a calculated one from the Materials Project"}, "values": {"net_doping_per_cm3": [1e+18, 1e+19, 1e+20, 1e+21], "seebeck_coefficient_microvolt_per_K": {"300 K": [396, 211, 84, 26], "600 K": [441, 318, 151, 53], "900 K": [-67, 336, 203, 80]}, "seebeck_coefficient_with_scattering_by_density_of_states_microvolt_per_K": {"300 K": [317, 136, 27, 8], "600 K": [-34, 225, 77, 17], "900 K": [-284, -42, 117, 29]}, "seebeck_coefficient_by_axis_microvolt_per_K": {"a": {"300 K": [395, 211, 84, 25], "600 K": [462, 318, 150, 50], "900 K": [16, 349, 200, 77]}, "c": {"300 K": [410, 221, 74, 44], "600 K": [127, 324, 168, 81], "900 K": [-318, 150, 242, 112]}}, "conductivity_over_relaxation_time_1e18_per_ohm_m_s": {"300 K": [0.078, 0.72, 5.1, 27], "600 K": [0.06, 0.54, 4.5, 27], "900 K": [0.22, 0.47, 3.9, 26]}, "conductivity_over_relaxation_time_by_axis_1e18_per_ohm_m_s": {"a": {"300 K": [0.11, 1.0, 7.3, 37], "600 K": [0.084, 0.77, 6.4, 37], "900 K": [0.25, 0.65, 5.6, 36]}, "c": {"300 K": [0.0097, 0.094, 0.69, 7.4], "600 K": [0.011, 0.074, 0.62, 7.2], "900 K": [0.17, 0.093, 0.63, 7.1]}}, "undoped_seebeck_coefficient_microvolt_per_K": {"300 K": -415, "600 K": -244, "900 K": -182}, "undoped_seebeck_coefficient_with_scattering_by_density_of_states_microvolt_per_K": {"300 K": -735, "600 K": -384, "900 K": -264}, "undoped_seebeck_coefficient_by_axis_microvolt_per_K": {"a": {"300 K": -272, "600 K": -164, "900 K": -123}, "c": {"300 K": -778, "600 K": -434, "900 K": -318}}, "undoped_conductivity_over_relaxation_time_1e18_per_ohm_m_s": {"300 K": 0.00018, "600 K": 0.036, "900 K": 0.27}, "undoped_conductivity_over_relaxation_time_by_axis_1e18_per_ohm_m_s": {"a": {"300 K": 0.00019, "600 K": 0.038, "900 K": 0.28}, "c": {"300 K": 0.00015, "600 K": 0.032, "900 K": 0.24}}, "undoped_carriers_of_each_sign_per_cm3": {"300 K": 510000000000000.0, "600 K": 1.2e+17, "900 K": 1.1e+18}, "fermi_level_below_the_valence_band_top_eV": {"300 K": [-0.05, 0.01, 0.12, 0.4], "600 K": [-0.18, -0.06, 0.09, 0.39], "900 K": [-0.29, -0.15, 0.05, 0.38]}, "conductivity_mass_in_electron_masses": {"300 K": [0.36, 0.39, 0.56, 1.0], "600 K": [0.51, 0.52, 0.63, 1.1], "900 K": [0.64, 0.65, 0.72, 1.1]}, "seebeck_mass_in_electron_masses": {"300 K": [0.47, 0.49, 0.63, 0.88], "600 K": [0.58, 0.59, 0.66, 0.9], "900 K": [0.66, 0.67, 0.71, 0.93]}, "highest_power_factor_over_relaxation_time_1e10_W_per_m_K2_s": {"300 K": 3.7, "600 K": 10, "900 K": 18}, "doping_at_that_power_factor_per_cm3": {"300 K": 4e+19, "600 K": 1e+20, "900 K": 3e+20}, "seebeck_coefficient_at_that_power_factor_microvolt_per_K": {"300 K": 126, "600 K": 141, "900 K": 136}, "gap_of_these_bands_eV": 0.44}, "ground_state": {"method": "r²SCAN+rVV10", "program": "dft", "energy_above_hull_meV_per_atom": 21, "magnetic_order": "none"}, "notes_on_the_results": {"notes": ["The undoped crystal's own electrons and holes change the coefficient by 10 μV/K or more up to 10¹⁸ per cm³ at 600 K and up to 10¹⁹ at 900 K, and the second set's often at heavier doping and lower temperature too. Those values, of which some even have their sign reversed, hang on the gap, and on giving electrons and holes the same relaxation time. r²SCAN usually makes a gap too narrow. HSE06 gives these bands a gap of 0.78 eV.", "The bands have a gap of 0.44 eV, against a gap of 0.69 eV without spin–orbit coupling.", "Within 0.3 eV of their top, the valence bands have maxima at Γ (one valley) and at Γ (one valley, 0.28 eV lower).", "The remaining notes are on the crystal's structure and ground state.", "Another structure of this formula, one from the Materials Project in space group P-4m2, lies 6 meV per atom below the crystal."]}, "run_times": {"this_property": ["r²SCAN single point, 2 runs (4 atoms): 4 s (100 k-points) and 7 s (375 k-points) on 4 vCPUs (AMD EPYC).", "r²SCAN single point with band energies, 2 runs (4 atoms, 240 k-points): 5 s (bands at 3 k-points) and 13 s (bands at 139 k-points) on 4 vCPUs (AMD EPYC).", "r²SCAN+SOC single point with band energies, 4 runs (4 atoms, 196 k-points): from 18 s (bands at 15 k-points) to 29 s (bands at 44 k-points) on 4 vCPUs (AMD EPYC), summing to 93 s.", "BoltzTraP2, band interpolation and Boltzmann transport (4 atoms, 8 bands, 93 irreducible k-points): 18 s on 4 vCPUs (AMD EPYC).", "BoltzTraP2, band interpolation and search for valleys (4 atoms, 8 bands, 93 irreducible k-points): 14 s on 4 vCPUs (AMD EPYC).", "Together these used 10 vCPU-minutes."]}}